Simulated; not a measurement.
{"formula": "Eu2CdAs2", "space_group": "Cmc2_1", "property": "plasma frequency and Fermi velocity", "method": {"name": "r²SCAN+rVV10", "program": "The DFT code and BoltzTraP2 26.3.1", "known_error": "In our tests on 28 metals, its plasma frequencies missed the measured ones by 13% in the median and were mostly too high, most of all in the magnets Fe and FeSn, at 1.7 and 2.6 times the measured."}, "notes": ["BoltzTraP2 interpolated the bands from 352 irreducible k-points. The sums over the Fermi surface are at 300 K, without spin–orbit coupling. The plasma frequency is Drude's, unscreened. All electrons are taken to have one mean free path λ, which isn't calculated. Correlations that make electrons heavier are left out.", "These are the figures of the magnetic order that is given, and can change much with that order.", "The remaining notes are on the crystal's structure and ground state.", "r²SCAN can make the volume of a compound of divalent Eu 5% too small."], "caution": "Some of these results are doubtful; see the notes after them.", "structure": {"cell": {"a": 4.386, "b": 16.641, "c": 7.298}, "sites": [["Eu", "4a", 0, 0.0332, 0], ["Eu", "4a", 0, 0.2008, 0.341], ["Cd", "4a", 0, 0.4016, 0.1616], ["As", "4a", 0, 0.1787, 0.7628], ["As", "4a", 0, 0.4361, 0.7906]], "relaxed_in": "r²SCAN+rVV10", "starting_structure": "a measured one from the Crystallography Open Database"}, "values": {"plasma_frequency_eV": 0.62, "rms_fermi_velocity_1e5_m_per_s": 2.35, "resistivity_times_mean_free_path_1e-16_ohm_m2": 343, "lowest_plasma_frequency_eV": 0.34, "highest_plasma_frequency_eV": 0.95, "resistivity_times_mean_free_path_along_best_axis_1e-16_ohm_m2": 165, "resistivity_times_mean_free_path_along_worst_axis_1e-16_ohm_m2": 815, "spin_polarisation_of_current_percent": 100}, "ground_state": {"method": "r²SCAN+rVV10", "program": "dft", "energy_above_hull_meV_per_atom": 0, "magnetic_order": "ferromagnetic"}, "notes_on_the_results": {"notes": ["The plasma frequency is 0.95 eV along a, 0.38 along b and 0.34 along c, with a root mean square of 0.62.", "The resistivity times λ is 165 × 10⁻¹⁶ Ω m² along a, 681 along b and 815 along c, with a harmonic mean of 343.", "The mean plasma frequency is 0.62 eV for the majority spin and 0.01 eV for the minority spin, which add in squares. In these sums the two spins have 0.07 and 0.00 states per eV and atom. With one relaxation time, the current's spin polarisation is 100%, in favour of the majority spin.", "r²SCAN+rVV10 puts europium's filled 4f states too high, so the real crystal may be a semiconductor, with no Fermi surface.", "In this method it has few carriers, whose number rests on a slight overlap of the bands, so these figures are only rough.", "The remaining notes are on the crystal's structure and ground state.", "Its volume ends 5% smaller than in the measured structure from which it began, which is beyond the usual error.", "r²SCAN puts europium's filled 4f states too high, which often closes a gap, and then makes its magnetic order unreliable. In that functional the crystal's electrons nearly fill whole bands, so the real one may well be a semiconductor.", "r²SCAN+rVV10 can choose the wrong magnetic order in a metal."]}, "run_times": {"this_property": ["r²SCAN+rVV10 single point with band energies, 5 runs (10 atoms, 400 k-points, spin-polarised): from 59 s (bands at 80 k-points) to 1.8 min (bands at 352 k-points) on 16 vCPUs (AMD EPYC), summing to 7.5 min.", "BoltzTraP2, band interpolation and Boltzmann transport, 3 runs (10 atoms, 32 bands): from 6 s (80 irreducible k-points) to 8 s (352 irreducible k-points) on 4 vCPUs (Intel Xeon), summing to 21 s.", "Together these used 2.0 vCPU-hours."]}}